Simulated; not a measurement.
{"material": "amorphous SiO₂/largely crystalline HfO₂ with an oxide layer of 50% Sc and 50% V", "family": "dipole layers between amorphous silica and largely crystalline hafnia", "design": {"dopant": "Sc", "codopant": "V", "share": 50}, "added_cations_1e14_per_cm2": {"Sc": 3.63, "V": 3.63}, "method": "Learned potentials made this structure. NEP89 quenched the two films, and PET-MAD relaxed them, and then, with every mass set to 25 u, melted the middle of the stack at 5000 K, held it at 3200 K for 4.5 ps, cooled it to 1400 K in 9 ps and then to 100 K, and relaxed it. r²SCAN at 500 eV (PAW, Γ point, dipole correction) then relaxed it for up to 12 steps, towards 0.12 eV/Å. Atoms tagged 0 stayed where the potentials put them, and those tagged 2 moved as one body. The undoped stacks' and crystalline oxides' values were calculated beforehand in the DFT code, with the same PAW files. A threshold shift is the vacuum step of a blank, which is the same stack with a layer of HfO₂, less this stack's.", "check_against_measurements": "This method missed its check: for six elements, differences between mean shifts were 0.32 V off, where 0.25 was allowed and predicting no change gives 0.44. That supports a large change's direction, and not its size. The other quantities are unchecked. Measured with Sc alone, in other stacks: −0.05 V for a whole film of its oxide, with fixed charge taken out (Adachi et al., ECS Transactions 11(4), 157, 2007). No measured shift was compared for V.", "limits": "There is no silicon channel, gate metal or fixed charge, and the layer was put at the interface by hand. The potentials have no explicit long-range electrostatics. PET-MAD's energies favour large dipoles more than r²SCAN's do, so it probably exaggerates differences between layers. The slab's free faces can set its gap. The melt's height is fixed by an assumed volume for each oxide, which the added thickness mostly repeats.", "note": "This is one small glass. Its step scatters from glass to glass by 0.6 to 1.2 V, depending on the layer, so only the mean of many is a prediction. A state's shares are as the DFT code divides it among the atoms, and another division would give other shares.", "zero_of_the_shifts": "The blank only adds HfO₂ to HfO₂, which should shift nothing, yet its vacuum step lies 0.26 ± 0.05 V from that of the stack with no layer, for an unknown cause. So the zero of these shifts is unsure by about that much, and those from the blank were mostly more negative than the measured ones. This layer's mean shift is negative from the blank and positive from the stack with no layer, so the calculation doesn't show which way it moves a threshold.", "threshold_shift_of_all_cells_V": {"mean": -0.174, "standard_error": 0.071, "cells": 126, "mean_from_the_stack_with_no_layer": 0.092}, "r2SCAN": {"vacuum_step_hafnia_less_silica_eV": -1.329, "slab_gap_eV": 2.93, "highest_filled_state_shares": {"O": 0.96, "Si": 0.0, "Hf": 0.04, "Sc": 0.0, "V": 0.0}, "lowest_empty_state_shares": {"O": 0.25, "Si": 0.0, "Hf": 0.03, "Sc": 0.01, "V": 0.7}, "threshold_shift_V": 0.184, "largest_force_left_eV_per_angstrom": 0.097, "dopants": {"Sc": {"effective_coordination_number": 4.97, "oxygen_bond_angstrom": 2.08, "share_of_its_oxygens_on_Si": 0.0, "share_of_its_oxygens_on_Hf": 0.9}, "V": {"effective_coordination_number": 3.76, "oxygen_bond_angstrom": 1.705, "share_of_its_oxygens_on_Si": 0.12, "share_of_its_oxygens_on_Hf": 0.62}}, "Si_O_Si_bridges": 47, "oxygens_on_one_Si": 2, "O_O_bonds": 0}, "structure_from_the_learned_potentials": {"cell_angstrom": [10.5, 10.5, 29.0], "elements": "O O O O O O O O O Si O O Si Si O Si Si Si O O O O O O O Si O O O O O Si O O O O O O O O O O Si Si Si O Si O O O Si O O O Si Si O O Si Si Si O Si O Si Si O O Si O Si Si O Hf O O Hf Hf Hf O O Hf Hf O O O O Hf O O O O Hf Hf Hf Hf Hf O O O O Hf Hf O O O Hf O Hf O O O Hf Hf O O Hf O O Hf O Hf O O O Hf Hf O O O O O O Hf O O O O O O O O O O Sc O V Sc O O O Sc O O V O O Sc V O O V O O O O O O", "tags": "011011101101010001010010001001110010000111001101111111010001000001001111211122121221111211221111112221122222122211212222221212211111221222121111111111111111111111111111", "positions_angstrom": [[2.528, 2.356, 7.59], [2.697, 8.012, 10.892], [9.52, 0.623, 10.478], [9.384, 2.866, 5.317], [2.645, 2.591, 12.113], [1.057, 4.603, 11.254], [9.495, 6.213, 12.016], [5.701, 1.542, 7.975], [4.131, 2.072, 10.031], [1.635, 7.963, 9.688], [9.777, 0.232, 5.586], [0.608, 6.831, 10.102], [1.121, 2.605, 8.364], [9.48, 1.262, 11.994], [4.651, 5.591, 5.047], [5.046, 5.304, 8.201], [5.757, 1.38, 6.362], [9.855, 9.725, 9.683], [10.267, 6.33, 7.402], [8.013, 1.77, 12.459], [6.161, 8.542, 7.704], [0.676, 4.146, 8.207], [4.971, 8.529, 12.122], [8.3, 8.687, 6.035], [2.06, 7.514, 8.188], [2.782, 2.344, 5.971], [3.278, 0.082, 11.522], [6.246, 7.569, 5.261], [6.214, 5.723, 7.169], [9.305, 8.638, 10.816], [0.949, 9.432, 9.619], [10.377, 5.619, 10.817], [2.756, 3.814, 5.283], [6.211, 10.37, 5.888], [6.732, 2.07, 10.267], [10.495, 1.789, 7.522], [9.468, 9.701, 8.041], [2.093, 6.323, 5.878], [4.251, 1.66, 5.749], [4.525, 9.238, 9.628], [1.283, 2.266, 9.913], [6.712, 7.966, 10.21], [6.706, 8.83, 6.207], [8.045, 3.649, 5.903], [3.834, 9.124, 11.124], [5.221, 1.679, 12.374], [3.29, 5.213, 5.866], [7.577, 7.95, 12.656], [10.451, 2.526, 12.116], [4.791, 6.641, 9.07], [3.807, 1.606, 11.548], [5.542, 4.04, 9.048], [6.816, 10.232, 11.528], [8.382, 5.421, 14.514], [1.117, 7.121, 6.916], [6.664, 1.322, 11.697], [1.428, 1.684, 5.322], [7.371, 4.934, 5.075], [9.78, 4.975, 8.168], [1.273, 3.012, 11.356], [6.162, 5.963, 5.564], [6.855, 2.518, 5.926], [9.676, 9.382, 6.47], [8.59, 4.231, 7.343], [10.389, 1.69, 5.89], [5.543, 8.084, 9.098], [3.717, 4.89, 7.396], [0.492, 8.458, 6.225], [6.52, 8.655, 11.671], [9.316, 5.064, 9.71], [5.511, 2.445, 9.284], [9.132, 7.776, 12.214], [3.496, 9.101, 23.953], [5.244, 6.909, 19.847], [1.912, 5.416, 18.335], [5.17, 8.4, 15.169], [1.747, 2.7, 23.523], [1.748, 7.949, 23.52], [8.749, 6.692, 19.897], [6.999, 6.66, 23.889], [3.477, 8.032, 20.068], [3.496, 5.285, 22.422], [5.247, 7.948, 23.521], [6.99, 0.221, 20.311], [0.532, 10.026, 15.875], [6.236, 3.193, 14.529], [6.956, 5.472, 20.319], [0.001, 0.036, 22.422], [3.566, 2.761, 20.035], [8.461, 9.792, 15.075], [10.495, 3.851, 23.946], [5.246, 9.416, 22.133], [1.713, 6.776, 19.834], [5.351, 1.562, 19.711], [3.565, 4.191, 18.556], [8.654, 6.263, 16.363], [5.148, 6.576, 16.368], [8.52, 5.592, 18.252], [10.498, 6.661, 23.889], [3.499, 1.411, 23.895], [1.748, 4.165, 22.131], [1.941, 1.154, 16.376], [1.779, 1.584, 19.744], [8.75, 9.42, 22.129], [1.75, 1.438, 21.941], [8.751, 6.69, 21.935], [8.747, 2.698, 23.516], [10.498, 9.103, 23.947], [8.712, 1.187, 19.762], [6.994, 3.849, 23.942], [5.244, 1.436, 21.935], [6.998, 1.41, 23.886], [3.473, 9.417, 18.561], [0.027, 9.217, 17.886], [5.247, 6.688, 21.938], [3.084, 7.106, 15.802], [5.246, 2.699, 23.516], [8.747, 4.168, 22.128], [8.753, 1.44, 21.933], [10.497, 5.284, 22.421], [1.75, 6.687, 21.938], [6.998, 0.033, 22.42], [0.039, 0.435, 20.339], [3.497, 3.852, 23.949], [10.226, 8.038, 19.498], [6.996, 5.285, 22.421], [3.497, 0.034, 22.426], [0.012, 5.635, 20.354], [5.232, 2.899, 17.998], [8.753, 10.223, 18.229], [3.884, 4.703, 16.46], [3.394, 0.259, 20.171], [1.75, 9.413, 22.129], [8.749, 7.951, 23.517], [4.911, 8.014, 17.956], [3.497, 6.66, 23.893], [10.498, 1.41, 23.893], [5.245, 4.166, 22.126], [3.228, 9.953, 16.493], [6.998, 9.101, 23.946], [5.254, 0.053, 18.348], [10.167, 7.582, 16.618], [10.315, 2.586, 18.92], [7.057, 7.956, 19.589], [4.722, 3.002, 15.924], [8.379, 3.114, 17.188], [9.928, 9.689, 14.49], [6.803, 9.158, 18.034], [2.803, 9.15, 13.826], [5.238, 5.543, 18.379], [7.179, 7.575, 16.712], [6.946, 4.236, 18.509], [0.161, 2.18, 16.144], [1.577, 0.096, 18.285], [6.777, 4.783, 14.65], [10.034, 8.195, 13.517], [10.431, 4.882, 16.573], [1.432, 6.39, 16.704], [10.014, 3.267, 17.261], [3.283, 1.929, 15.264], [10.078, 0.283, 13.147], [3.524, 8.748, 15.199], [1.834, 8.01, 18.081], [7.199, 2.614, 19.658], [3.49, 5.506, 20.278], [2.338, 2.507, 17.879], [6.703, 5.019, 16.405], [5.556, 5.881, 14.347]]}, "structure_after_r2SCAN": {"cell_angstrom": [10.5, 10.5, 29.0], "elements": "O O O O O O O O O Si O O Si Si O Si Si Si O O O O O O O Si O O O O O Si O O O O O O O O O O Si Si Si O Si O O O Si O O O Si Si O O Si Si Si O Si O Si Si O O Si O Si Si O Hf O O Hf Hf Hf O O Hf Hf O O O O Hf O O O O Hf Hf Hf Hf Hf O O O O Hf Hf O O O Hf O Hf O O O Hf Hf O O Hf O O Hf O Hf O O O Hf Hf O O O O O O Hf O O O O O O O O O O Sc O V Sc O O O Sc O O V O O Sc V O O V O O O O O O", "tags": "011011101101010001010010001001110010000111001101111111010001000001001111211122121221111211221111112221122222122211212222221212211111221222121111111111111111111111111111", "positions_angstrom": [[2.528, 2.356, 7.59], [2.688, 7.996, 10.89], [9.498, 0.614, 10.468], [9.384, 2.866, 5.317], [2.634, 2.573, 12.107], [1.049, 4.587, 11.257], [9.486, 6.194, 12.005], [5.701, 1.542, 7.975], [4.13, 2.071, 10.032], [1.626, 7.952, 9.687], [9.777, 0.232, 5.586], [0.604, 6.814, 10.097], [1.121, 2.605, 8.364], [9.463, 1.244, 11.987], [4.651, 5.591, 5.047], [5.046, 5.304, 8.201], [5.757, 1.38, 6.362], [9.848, 9.717, 9.68], [10.267, 6.33, 7.402], [7.996, 1.743, 12.467], [6.161, 8.542, 7.704], [0.676, 4.146, 8.207], [4.962, 8.522, 12.113], [8.3, 8.687, 6.035], [2.06, 7.514, 8.188], [2.782, 2.344, 5.971], [3.252, 0.066, 11.51], [6.246, 7.569, 5.261], [6.214, 5.723, 7.169], [9.289, 8.623, 10.805], [0.939, 9.421, 9.632], [10.373, 5.604, 10.81], [2.756, 3.814, 5.283], [6.211, 10.37, 5.888], [6.724, 2.073, 10.278], [10.495, 1.789, 7.522], [9.468, 9.701, 8.041], [2.093, 6.323, 5.878], [4.251, 1.66, 5.749], [4.518, 9.23, 9.63], [1.274, 2.253, 9.91], [6.7, 7.946, 10.201], [6.706, 8.83, 6.207], [8.045, 3.649, 5.903], [3.818, 9.112, 11.12], [5.201, 1.625, 12.364], [3.29, 5.213, 5.866], [7.556, 7.921, 12.636], [10.435, 2.507, 12.105], [4.778, 6.639, 9.066], [3.791, 1.584, 11.535], [5.538, 4.037, 9.046], [6.818, 10.215, 11.499], [8.303, 5.367, 14.449], [1.117, 7.121, 6.916], [6.65, 1.3, 11.693], [1.428, 1.684, 5.322], [7.371, 4.934, 5.075], [9.78, 4.975, 8.168], [1.261, 2.992, 11.354], [6.162, 5.963, 5.564], [6.855, 2.518, 5.926], [9.676, 9.382, 6.47], [8.59, 4.231, 7.343], [10.389, 1.69, 5.89], [5.533, 8.078, 9.091], [3.717, 4.89, 7.396], [0.492, 8.458, 6.225], [6.508, 8.644, 11.655], [9.31, 5.053, 9.708], [5.508, 2.443, 9.285], [9.108, 7.754, 12.192], [3.415, 8.975, 23.909], [5.173, 6.78, 19.809], [1.839, 5.304, 18.278], [5.131, 8.342, 15.183], [1.666, 2.574, 23.478], [1.667, 7.823, 23.476], [8.677, 6.549, 19.856], [6.918, 6.534, 23.845], [3.398, 7.909, 20.034], [3.415, 5.159, 22.378], [5.166, 7.822, 23.477], [6.913, 0.092, 20.264], [0.467, 9.927, 15.845], [6.146, 3.146, 14.414], [6.882, 5.33, 20.272], [-0.08, -0.09, 22.378], [3.495, 2.646, 19.996], [8.389, 9.771, 15.02], [10.414, 3.725, 23.902], [5.165, 9.29, 22.089], [1.63, 6.647, 19.783], [5.273, 1.439, 19.666], [3.489, 4.075, 18.509], [8.591, 6.148, 16.32], [5.083, 6.478, 16.341], [8.454, 5.455, 18.206], [10.417, 6.535, 23.845], [3.418, 1.285, 23.851], [1.667, 4.038, 22.087], [1.881, 1.064, 16.352], [1.697, 1.461, 19.707], [8.668, 9.293, 22.085], [1.668, 1.312, 21.897], [8.67, 6.564, 21.891], [8.666, 2.572, 23.471], [10.417, 8.977, 23.903], [8.634, 1.047, 19.718], [6.913, 3.723, 23.898], [5.163, 1.31, 21.891], [6.917, 1.283, 23.842], [3.394, 9.289, 18.527], [-0.037, 9.095, 17.843], [5.166, 6.561, 21.893], [3.029, 7.018, 15.765], [5.164, 2.573, 23.472], [8.666, 4.042, 22.084], [8.672, 1.314, 21.889], [10.416, 5.158, 22.376], [1.669, 6.56, 21.893], [6.916, -0.093, 22.376], [-0.033, 0.313, 20.292], [3.416, 3.726, 23.904], [10.145, 7.893, 19.44], [6.915, 5.159, 22.376], [3.416, -0.092, 22.382], [-0.058, 5.496, 20.306], [5.159, 2.78, 17.956], [8.68, 10.078, 18.192], [3.818, 4.6, 16.42], [3.304, 0.14, 20.124], [1.669, 9.287, 22.085], [8.668, 7.825, 23.473], [4.844, 7.898, 17.938], [3.416, 6.534, 23.848], [10.417, 1.284, 23.848], [5.164, 4.04, 22.082], [3.144, 9.837, 16.464], [6.917, 8.975, 23.902], [5.174, -0.073, 18.322], [10.092, 7.469, 16.565], [10.202, 2.449, 18.849], [6.987, 7.816, 19.558], [4.691, 2.918, 15.872], [8.299, 2.997, 17.08], [9.865, 9.657, 14.464], [6.74, 9.045, 18.013], [2.794, 9.066, 13.774], [5.18, 5.426, 18.33], [7.122, 7.448, 16.703], [6.878, 4.112, 18.448], [0.103, 2.078, 16.073], [1.499, -0.019, 18.245], [6.698, 4.729, 14.574], [10.002, 8.169, 13.5], [10.35, 4.772, 16.519], [1.366, 6.277, 16.641], [9.935, 3.15, 17.193], [3.246, 1.824, 15.259], [10.067, 0.251, 13.123], [3.481, 8.657, 15.164], [1.752, 7.886, 18.037], [7.132, 2.475, 19.576], [3.418, 5.379, 20.227], [2.245, 2.408, 17.848], [6.623, 4.894, 16.338], [5.485, 5.848, 14.314]]}, "run_times": ["melt and quench of 2 cells with the learned potential PET-MAD, 64 runs (168 atoms): 1,994 to 5,073 s each on 4 vCPUs (AMD EPYC, Intel Xeon).", "r²SCAN relaxation, 128 runs (168 atoms): 128 to 999 s each on 16 vCPUs (AMD EPYC, Intel Xeon).", "HSE06 single point, 4 runs (168 atoms): 721 to 1,553 s each on 16 vCPUs (AMD EPYC, Intel Xeon)."]}